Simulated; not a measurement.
{"formula": "Cs2UBr2Cl4", "space_group": "I4/mmm", "property": "magnetic ordering temperature, exchange couplings and magnons", "method": {"name": "r²SCAN+U (U = 1 eV on uranium) fit to collinear orders' energies, with a classical Monte Carlo", "program": "The DFT code and UppASD 6.0.2", "known_error": "Our tests had too few crystals with such spins to give its error."}, "notes": ["These values belong to the calculated collinear order, which may well not be the real one, and another order would have others.", "The couplings are from the energies of collinear orders, with the relaxed crystal held. 10 runs were made, in cells of up to 36 atoms. The k-meshes have 12 to 18 points.", "The Curie–Weiss temperature is much rougher than an ordering temperature, and can have the wrong sign where couplings compete.", "With the same couplings, quantum spins S would have mean-field and Curie–Weiss temperatures (S + 1)/S times as large as these classical ones.", "With a U the couplings and magnons may still be too strong. Classical spins order too low, which can hide that in the temperature.", "The remaining notes are on the crystal's structure and ground state.", "The ground state's moments on uranium are the spins alone, without the orbital moments that spin–orbit coupling brings. The real moments on uranium, and their order, may be quite different, or they may vanish.", "In our tests on UO₂, CeO₂ and CeF₃, the gap in r²SCAN+U was about 1 to 3 eV too narrow (against the measured gaps in Chen and Kaltsoyannis, J. Phys. Chem. C 126, 11426, 2022; Lukens et al., Chemical Science, 2023; and Itoh et al., Journal of Luminescence, 2009).", "With spin–orbit coupling a gap in r²SCAN+U is usually too narrow, so it needn't be nearer the real one than the gap without.", "r²SCAN+U can choose the wrong magnetic order, or give one to a crystal that really has none."], "caution": "Some of these results are doubtful; see the notes after them.", "structure": {"cell": {"a": 7.679, "c": 11.059}, "sites": [["Cs", "4d", 0, 0.5, 0.25], ["U", "2a", 0, 0, 0], ["Br", "4e", 0, 0, 0.2548], ["Cl", "8h", 0.2408, 0.2408, 0]], "relaxed_in": "r²SCAN+U (U = 1 eV on uranium)", "starting_structure": "a calculated one, made by putting other elements into a structure from the Materials Project or the Crystallography Open Database and relaxing it with the learned potential PET-OMat"}, "values": {"curie_temperature_K": null}, "ground_state": {"method": "r²SCAN+U", "program": "dft", "energy_above_hull_meV_per_atom": 3, "magnetic_order": "ferromagnetic", "kind_of_order_is_decided_in_this_method": false}, "notes_on_the_results": {"notes": ["Because of the f moments of U, none of the figures below is given as a value.", "They are fitted to E = −Σ J e·e over pairs of unit vectors, so a positive J favours parallel spins. There are 2 couplings, out to 7.7 Å, which take in those of longer bonds. The fit misses the energies by 0.00 meV per spin, where those energies span 0.14 meV per spin. The spins are U 2.0 μB, by the orders' net moments. Spin–orbit coupling is left out, and the functional describes the f moments of U badly, so what follows may be far from the truth.", "The chief couplings in meV, each with the first atom's number of such neighbours: U–U −0.01 (4 at 7.68 Å), +0.02 (8 at 7.75 Å).", "All of one atom's couplings add up to: U +0.10 meV.", "In the model this order is stable against every small turn, so no spiral, canting or other order lies lower.", "In a classical Monte Carlo (UppASD) it orders at 0.28 K, against 0.41 K in mean field. The Curie–Weiss temperature is +0.41 K for these classical spins.", "Magnons, by UppASD's linear spin-wave theory without anisotropy: their band is 0.28 meV wide, and the stiffness D of ħω = Dq² is 0.82 meV Å², the geometric mean of three principal values that run from 0.50 to 2.2. That is an exchange stiffness A of 0.00 pJ/m.", "The remaining notes are on the crystal's structure and ground state.", "The crystal's relaxation began in space group Fmmm with 9 atoms in the primitive cell, and ended within 0.03 Å of the higher symmetry of space group I4/mmm.", "The magnetic order is undecided, since the lowest states are too close to rank with confidence. The spins lie 7.7 Å or more apart and hardly couple, so they would be paramagnetic at all but the lowest temperatures."]}, "run_times": {"this_property": ["r²SCAN+U single point, 4 runs (18 atoms, 16 k-points, spin-polarised): 30 to 47 s each on 4 vCPUs (Intel Xeon), summing to 2.8 min.", "r²SCAN+U single point, 6 runs (spin-polarised): from 26 s (18 atoms, 18 k-points) to 80 s (36 atoms, 12 k-points) on 16 vCPUs (Intel Xeon), summing to 5.1 min.", "UppASD, classical Heisenberg Monte Carlo temperature scan with the model's ground state and spin waves (1 spin and 6 couplings per cell, supercells of some thousands of spins): 13 s on 16 vCPUs (Intel Xeon).", "Together these used 96 vCPU-minutes."]}}